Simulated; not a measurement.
{"series": "The ions of TiFₙCl, in the gas", "what_changes": "the number of F ligands, n", "about": "These values are gathered from the members' own records, and the series may have further members that aren't given here. A pair of members is compared in the methods that have both. The methods disagree on it if two put it in opposite orders, each by more than any stated margin, and it's otherwise too close to tell if one is within that margin. Signs are counted likewise. A percentage is null where the mean size is within the margin. Agreement between methods doesn't show that they're right.", "quantities": [{"quantity": "the vertical ionisation energy, in eV", "methods_and_checks": ["Single points in PySCF, in a triple-zeta basis with diffuse functions (quadruple zeta for CCSD(T)), on ωB97X-D3(BJ) structures, with a shared spin–orbit shift and, unless the value is vertical, zero-point energy. A member may never have been made. The check that follows covers only the members that are marked as within it. On 24 measured vertical ionisation energies of transition metals' compounds (d⁰ and d¹⁰ halides and oxides, metallocenes and two carbonyls), ωB97M-V is off by a mean of 0.22 eV (2.3%), which passes the limit of 5% that was set beforehand, as do its trends."], "members": [{"member": "TiCl", "note": "It's within the check.", "ωB97M-V": 6.96, "PBE0-D3(BJ)": 7.12, "r²SCAN-D4": 7.24, "B2GP-PLYP-D3(BJ)": 7.0, "CCSD(T)": 7.05}, {"member": "TiFCl", "note": "It's within the check.", "ωB97M-V": 8.2, "PBE0-D3(BJ)": 8.21, "r²SCAN-D4": 8.12, "B2GP-PLYP-D3(BJ)": 8.19, "CCSD(T)": 8.2}, {"member": "TiF2Cl", "note": "It's within the check. CCSD(T) is unsure, since its triples move it by 0.72 eV for this value.", "ωB97M-V": 9.73, "PBE0-D3(BJ)": 9.59, "r²SCAN-D4": 9.21, "B2GP-PLYP-D3(BJ)": 9.46, "CCSD(T)": 9.54}, {"member": "TiF3Cl", "note": "It's within the check.", "ωB97M-V": 12.71, "PBE0-D3(BJ)": 12.66, "r²SCAN-D4": 12.56, "B2GP-PLYP-D3(BJ)": 12.66, "CCSD(T)": 12.71}], "agreement": {"margin": 0.05, "all methods": {"on_each_member's_sign": {"agree": 4, "disagree": 0}, "on_each_pair's_order": {"agree": 6, "disagree": 0}}, "PBE0-D3(BJ) against ωB97M-V": {"on_each_member's_sign": {"agree": 4, "disagree": 0}, "on_each_pair's_order": {"agree": 6, "disagree": 0}, "mean_difference": -0.005, "mean_absolute_difference_as_percent_of_the_mean_size": 1.0, "mean_absolute_difference_in_changes_between_members_as_percent_of_their_mean_size": 5.1}, "r²SCAN-D4 against ωB97M-V": {"on_each_member's_sign": {"agree": 4, "disagree": 0}, "on_each_pair's_order": {"agree": 6, "disagree": 0}, "mean_difference": -0.117, "mean_absolute_difference_as_percent_of_the_mean_size": 2.7, "mean_absolute_difference_in_changes_between_members_as_percent_of_their_mean_size": 13.2}, "B2GP-PLYP-D3(BJ) against ωB97M-V": {"on_each_member's_sign": {"agree": 4, "disagree": 0}, "on_each_pair's_order": {"agree": 6, "disagree": 0}, "mean_difference": -0.0725, "mean_absolute_difference_as_percent_of_the_mean_size": 1.0, "mean_absolute_difference_in_changes_between_members_as_percent_of_their_mean_size": 5.2}, "CCSD(T) against ωB97M-V": {"on_each_member's_sign": {"agree": 4, "disagree": 0}, "on_each_pair's_order": {"agree": 6, "disagree": 0}, "mean_difference": -0.025, "mean_absolute_difference_as_percent_of_the_mean_size": 0.7, "mean_absolute_difference_in_changes_between_members_as_percent_of_their_mean_size": 4.5}}}, {"quantity": "the adiabatic ionisation energy, in eV", "methods_and_checks": ["Single points in PySCF, in a triple-zeta basis with diffuse functions (quadruple zeta for CCSD(T)), on ωB97X-D3(BJ) structures, with a shared spin–orbit shift and, unless the value is vertical, zero-point energy. A member may never have been made. Each ion has the lowest form that any start reached. Other isomers weren't searched for, and may lie lower. The check that follows covers only the members that are marked as within it. On 23 measured adiabatic ionisation energies of transition metals' compounds (small oxides, carbonyls, Cp compounds and three monofluorides), ωB97M-V is off by a mean of 0.22 eV (2.9%), which passes the limit of 5% that was set beforehand, as do its trends."], "members": [{"member": "TiCl", "ωB97M-V": 6.91, "PBE0-D3(BJ)": 7.06, "r²SCAN-D4": 7.18, "B2GP-PLYP-D3(BJ)": 6.96, "CCSD(T)": 7.0}, {"member": "TiFCl", "note": "In PBE0-D3(BJ) and r²SCAN-D4, TiFCl⁺ slid away from the electronic state that it started in.", "ωB97M-V": 7.97, "PBE0-D3(BJ)": 7.95, "r²SCAN-D4": 7.88, "B2GP-PLYP-D3(BJ)": 7.98, "CCSD(T)": 7.97}, {"member": "TiF2Cl", "note": "CCSD(T) is unsure, since its triples move it by 0.60 eV for this value.", "ωB97M-V": 9.39, "PBE0-D3(BJ)": 9.25, "r²SCAN-D4": 8.92, "B2GP-PLYP-D3(BJ)": 9.19, "CCSD(T)": 9.25}, {"member": "TiF3Cl", "ωB97M-V": 12.06, "PBE0-D3(BJ)": 12.04, "r²SCAN-D4": 12.06, "B2GP-PLYP-D3(BJ)": 12.04, "CCSD(T)": 12.1}], "agreement": {"margin": 0.05, "all methods": {"on_each_member's_sign": {"agree": 4, "disagree": 0}, "on_each_pair's_order": {"agree": 6, "disagree": 0}}, "PBE0-D3(BJ) against ωB97M-V": {"on_each_member's_sign": {"agree": 4, "disagree": 0}, "on_each_pair's_order": {"agree": 6, "disagree": 0}, "mean_difference": -0.0075, "mean_absolute_difference_as_percent_of_the_mean_size": 0.9, "mean_absolute_difference_in_changes_between_members_as_percent_of_their_mean_size": 5.2}, "r²SCAN-D4 against ωB97M-V": {"on_each_member's_sign": {"agree": 4, "disagree": 0}, "on_each_pair's_order": {"agree": 6, "disagree": 0}, "mean_difference": -0.0725, "mean_absolute_difference_as_percent_of_the_mean_size": 2.3, "mean_absolute_difference_in_changes_between_members_as_percent_of_their_mean_size": 13.7}, "B2GP-PLYP-D3(BJ) against ωB97M-V": {"on_each_member's_sign": {"agree": 4, "disagree": 0}, "on_each_pair's_order": {"agree": 6, "disagree": 0}, "mean_difference": -0.04, "mean_absolute_difference_as_percent_of_the_mean_size": 0.8, "mean_absolute_difference_in_changes_between_members_as_percent_of_their_mean_size": 4.6}, "CCSD(T) against ωB97M-V": {"on_each_member's_sign": {"agree": 4, "disagree": 0}, "on_each_pair's_order": {"agree": 6, "disagree": 0}, "mean_difference": -0.0025, "mean_absolute_difference_as_percent_of_the_mean_size": 0.7, "mean_absolute_difference_in_changes_between_members_as_percent_of_their_mean_size": 4.3}}}, {"quantity": "the adiabatic electron affinity, in eV", "methods_and_checks": ["Single points in PySCF, in a triple-zeta basis with diffuse functions (quadruple zeta for CCSD(T)), on ωB97X-D3(BJ) structures, with a shared spin–orbit shift and, unless the value is vertical, zero-point energy. A member may never have been made. Each ion has the lowest form that any start reached. Other isomers weren't searched for, and may lie lower. The check that follows covers only the members that are marked as within it. On 36 measured adiabatic electron affinities of transition metals' compounds (mostly oxides and carbonyls, with only two halides), ωB97M-V is off by a mean of 0.20 eV (9.8%), which passes the limit of 12% that was set beforehand, as do its trends."], "members": [{"member": "TiCl", "ωB97M-V": 1.16, "PBE0-D3(BJ)": 0.98, "r²SCAN-D4": 0.88, "B2GP-PLYP-D3(BJ)": 1.13, "CCSD(T)": 1.29}, {"member": "TiFCl", "note": "The methods disagree on the spin of TiFCl⁻: the quartet is lower in PBE0-D3(BJ) and r²SCAN-D4, by up to 0.04 eV. The relaxed TiFCl⁻ is taken as the doublet in every method. In the reference determinant of B2GP-PLYP-D3(BJ), TiFCl⁻ is a mixture of spins (⟨S²⟩ is 0.93, against 0.75 for a pure doublet), which makes B2GP-PLYP-D3(BJ) less sure.", "ωB97M-V": 1.23, "PBE0-D3(BJ)": 1.01, "r²SCAN-D4": 1.01, "B2GP-PLYP-D3(BJ)": 1.08, "CCSD(T)": 1.23}, {"member": "TiF2Cl", "note": "The singlet of TiF2Cl⁻ lies too close to its triplet to be sure of its spin.", "ωB97M-V": 1.45, "PBE0-D3(BJ)": 1.41, "r²SCAN-D4": 1.24, "B2GP-PLYP-D3(BJ)": 1.38, "CCSD(T)": 1.33}, {"member": "TiF3Cl", "ωB97M-V": 2.22, "PBE0-D3(BJ)": 2.0, "r²SCAN-D4": 1.58, "B2GP-PLYP-D3(BJ)": 2.03, "CCSD(T)": 2.05}], "agreement": {"margin": 0.05, "all methods": {"on_each_member's_sign": {"agree": 4, "disagree": 0}, "on_each_pair's_order": {"agree": 4, "disagree": 1, "too_close_to_tell": 1}}, "PBE0-D3(BJ) against ωB97M-V": {"on_each_member's_sign": {"agree": 4, "disagree": 0}, "on_each_pair's_order": {"agree": 5, "disagree": 0, "too_close_to_tell": 1}, "mean_difference": -0.165, "mean_absolute_difference_as_percent_of_the_mean_size": 10.9, "mean_absolute_difference_in_changes_between_members_as_percent_of_their_mean_size": 17.1}, "r²SCAN-D4 against ωB97M-V": {"on_each_member's_sign": {"agree": 4, "disagree": 0}, "on_each_pair's_order": {"agree": 6, "disagree": 0}, "mean_difference": -0.338, "mean_absolute_difference_as_percent_of_the_mean_size": 22.3, "mean_absolute_difference_in_changes_between_members_as_percent_of_their_mean_size": 39.7}, "B2GP-PLYP-D3(BJ) against ωB97M-V": {"on_each_member's_sign": {"agree": 4, "disagree": 0}, "on_each_pair's_order": {"agree": 5, "disagree": 0, "too_close_to_tell": 1}, "mean_difference": -0.11, "mean_absolute_difference_as_percent_of_the_mean_size": 7.3, "mean_absolute_difference_in_changes_between_members_as_percent_of_their_mean_size": 16.5}, "CCSD(T) against ωB97M-V": {"on_each_member's_sign": {"agree": 4, "disagree": 0}, "on_each_pair's_order": {"agree": 4, "disagree": 1, "too_close_to_tell": 1}, "mean_difference": -0.04, "mean_absolute_difference_as_percent_of_the_mean_size": 6.9, "mean_absolute_difference_in_changes_between_members_as_percent_of_their_mean_size": 30.0}}}, {"quantity": "the peak of the total cross section for ionisation by electrons, in Å²", "methods_and_checks": ["The binary-encounter-Bethe (BEB) model, on PySCF's Hartree–Fock orbitals with its threshold moved to DFT's ionisation energy, or on G₀W₀'s levels from ωB97X-D3(BJ). Both have core potentials beyond Ne. On 1 measured peak cross section of a transition metal's compound, BEB on Hartree–Fock's levels is off by 0.30 Å² (2.0%), but that is too few to judge."], "members": [{"member": "TiCl", "BEB on Hartree–Fock's levels": 7.6, "BEB on G₀W₀'s levels": 8.77}, {"member": "TiFCl", "BEB on Hartree–Fock's levels": 7.45, "BEB on G₀W₀'s levels": 8.55}, {"member": "TiF2Cl", "BEB on Hartree–Fock's levels": 7.67, "BEB on G₀W₀'s levels": 8.91}, {"member": "TiF3Cl", "BEB on Hartree–Fock's levels": 8.16, "BEB on G₀W₀'s levels": 9.59}], "agreement": {"BEB on G₀W₀'s levels against BEB on Hartree–Fock's levels": {"on_each_member's_sign": {"agree": 4, "disagree": 0}, "on_each_pair's_order": {"agree": 6, "disagree": 0}, "mean_difference": 1.24, "mean_absolute_difference_as_percent_of_the_mean_size": 16.0, "mean_absolute_difference_in_changes_between_members_as_percent_of_their_mean_size": 48.2}}}, {"quantity": "the mean static electronic polarisability, in Å³", "methods_and_checks": ["ωB97M-V without its VV10 term, in PySCF, with all electrons in x2c-TZVPPall and diffuse functions. The polarisability is the electronic part alone, from the dipole in small static fields. The check that follows covers only the members that are marked as within it. On 16 measured polarisabilities (of hydrides, halides, three metallocenes and OsO4), ωB97M-V is off by a mean of 0.31 Å³ (3.6%), which passes the limit of 6% that was set beforehand, as do its trends."], "members": [{"member": "TiCl", "ωB97M-V": 15.5}, {"member": "TiFCl", "ωB97M-V": 8.91}, {"member": "TiF2Cl", "ωB97M-V": 6.83}, {"member": "TiF3Cl", "ωB97M-V": 7.1}]}]}